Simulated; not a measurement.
{"material": "amorphous Hf₀.₉Dy₀.₁O₁.₉₅ on 4H-SiC", "family": "amorphous insulators on GaN and silicon carbide", "design": {"channel": "4H-SiC", "host": "Hf", "guest": "Dy", "share": 0.1, "nitrogen": 0}, "what": "one periodic stack of amorphous Hf₀.₉Dy₀.₁O₁.₉₅ and 4H-SiC(0001), with two interfaces", "formula": "Dy4Hf31C120H24O80Si120", "method": "Quenched from the melt with the learned potential PET-MAD, and partly relaxed in r²SCAN (our DFT code) with the channel's inner planes held. The barriers use this stack's line-up, HSE06 edges for the channel, and dielectric-dependent PBE0 edges for the vibrating glass. The channel is two mirrored halves, whose backs are capped with hydrogen and face each other across a gap.", "check_against_measurements": {"summary": "Barriers for holes were compared with 18 photoemission values from three groups, mostly of simple oxides on GaN. A change of insulator within one group's values was 0.63 eV off, against 1.03 eV for predicting no change, but among the metal oxides alone it was hardly better than predicting no change. Barriers for electrons failed the same check (1.6 eV off, no better than no change), and oxynitrides, the interface's own dipole and the other properties are unchecked.", "properties": {"barrier for holes": {"bar": "missed, with an error in a change of 0.63 eV, where 0.5 was allowed and predicting no change gives 1.03", "least_change_taken_as_resolved": "0.65 eV"}}, "failed": {"barrier for electrons": "an error in a change of 1.63 eV, against a bar of 0.50 and 1.60 for predicting no change"}}, "known_limit": "Against 12 measured cases on GaN and SiC, ten of this method's conduction edges were within about 0.8 eV, as often high as low. MgO's was about 3 eV too low, and that of an oxide of Al and Ti 1.5 eV too high. So a change in the barrier for electrons between insulators was no better than predicting none. Where our DFT code holds a lanthanide's 4f shell in the core, it uses pslibrary's PAW files with an added f projector. That projector was set by agreement with VASP, so a repeat in VASP isn't wholly independent.", "caveats": ["The learned potential treated Dy as Y. DFT has Dy with its 4f shell in the core, so the edges leave out any 4f levels.", "By our own rule, a cell is partly crystallised if its cations' strongest Bragg peak is over half a perfect crystal's. Glassy ones have 0.15 to 0.4 of it, and some lie between.", "The hybrid's gaps of these glasses can miss those of real films by about 2 eV either way. Silica's is 9.9 eV against a measured 8.9 (Afanas'ev and Stesmans, 2000), and MgO's barriers on GaN are 2.3 eV for holes and 0.1 for electrons, against a measured 1.2 and 2.8 (Supardan and colleagues, 2019)."], "against_photoemission": "This very pair wasn't compared. In the check's HfO₂ on 4H-SiC, the insulator's conduction edge over the channel's valence edge is 0.23 eV above one group's measured value, and the barrier for holes is 0.57 eV above one group's measured value. This design may miss by another amount.", "quench_ps": 13.8, "partly_crystallised": false, "strongest_bragg_peak_of_the_cations": 0.371, "barriers_ev": {"electrons": 1.055, "holes": 1.827}, "r2scan_gap_at_one_k_point_ev": 1.662, "largest_force_left_ev_angstrom": 0.097, "structure_from_learned_potential": {"lattice_angstrom": [[9.228, 5.328, 0.0], [-9.228, 5.328, 0.0], [0.0, 0.0, 45.81]], "sites_fractional": [["Si", 0.9976, 0.5045, 0.6009], ["Si", 0.1657, 0.8367, 0.5965], ["Si", 0.0008, 0.0054, 0.5998], ["Si", 0.1635, 0.3331, 0.6005], ["Si", 0.3334, 0.6693, 0.5912], ["Si", 0.3337, 0.1762, 0.5953], ["Si", 0.4988, 0.5012, 0.5987], ["Si", 0.6719, 0.8399, 0.6003], ["Si", 0.4969, 0.0098, 0.5978], ["Si", 0.6669, 0.3387, 0.598], ["Si", 0.8357, 0.6712, 0.5985], ["Si", 0.8278, 0.1695, 0.6001], ["C", 0.1653, 0.668, 0.5846], ["C", 0.3304, 0.0039, 0.5834], ["C", 0.1641, 0.171, 0.584], ["C", 0.3313, 0.5006, 0.5851], ["C", 0.5015, 0.8392, 0.5864], ["C", 0.5022, 0.3399, 0.5834], ["C", 0.6663, 0.6701, 0.5858], ["C", 0.8334, 0.0052, 0.5854], ["C", 0.6656, 0.1703, 0.5841], ["C", 0.835, 0.5046, 0.5847], ["C", 0.9997, 0.8373, 0.5844], ["C", 0.998, 0.3368, 0.5871], ["Si", 0.1655, 0.6661, 0.5426], ["Si", 0.3328, 0.001, 0.5427], ["Si", 0.1652, 0.1671, 0.5433], ["Si", 0.3327, 0.499, 0.5429], ["Si", 0.5013, 0.8349, 0.5432], ["Si", 0.5011, 0.3349, 0.5428], ["Si", 0.6671, 0.6673, 0.5439], ["Si", 0.8337, 0.0011, 0.544], ["Si", 0.6669, 0.1675, 0.5433], ["Si", 0.8336, 0.5005, 0.5436], ["Si", 0.9996, 0.8345, 0.5433], ["Si", 0.9989, 0.3333, 0.5445], ["C", 0.1667, 0.5, 0.5296], ["C", 0.3333, 0.8333, 0.5296], ["C", 0.1667, 1.0, 0.5296], ["C", 0.3333, 0.3333, 0.5296], ["C", 0.5, 0.6667, 0.5296], ["C", 0.5, 0.1667, 0.5296], ["C", 0.6667, 0.5, 0.5296], ["C", 0.8333, 0.8333, 0.5296], ["C", 0.6667, 1.0, 0.5296], ["C", 0.8333, 0.3333, 0.5296], ["C", 0.0, 0.6667, 0.5296], ["C", 0.0, 0.1667, 0.5296], ["Si", 0.1667, 0.5, 0.4883], ["Si", 0.3333, 0.8333, 0.4883], ["Si", 0.1667, 1.0, 0.4883], ["Si", 0.3333, 0.3333, 0.4883], ["Si", 0.5, 0.6667, 0.4883], ["Si", 0.5, 0.1667, 0.4883], ["Si", 0.6667, 0.5, 0.4883], ["Si", 0.8333, 0.8333, 0.4883], ["Si", 0.6667, 1.0, 0.4883], ["Si", 0.8333, 0.3333, 0.4883], ["Si", 0.0, 0.6667, 0.4883], ["Si", 0.0, 0.1667, 0.4883], ["C", 0.1667, 0.6667, 0.4745], ["C", 0.3333, 0.0, 0.4745], ["C", 0.1667, 0.1667, 0.4745], ["C", 0.3333, 0.5, 0.4745], ["C", 0.5, 0.8333, 0.4745], ["C", 0.5, 0.3333, 0.4745], ["C", 0.6667, 0.6667, 0.4745], ["C", 0.8333, 0.0, 0.4745], ["C", 0.6667, 0.1667, 0.4745], ["C", 0.8333, 0.5, 0.4745], ["C", 0.0, 0.8333, 0.4745], ["C", 0.0, 0.3333, 0.4745], ["Si", 0.1667, 0.6667, 0.4333], ["Si", 0.3333, 0.0, 0.4333], ["Si", 0.1667, 0.1667, 0.4333], ["Si", 0.3333, 0.5, 0.4333], ["Si", 0.5, 0.8333, 0.4333], ["Si", 0.5, 0.3333, 0.4333], ["Si", 0.6667, 0.6667, 0.4333], ["Si", 0.8333, 0.0, 0.4333], ["Si", 0.6667, 0.1667, 0.4333], ["Si", 0.8333, 0.5, 0.4333], ["Si", 0.0, 0.8333, 0.4333], ["Si", 0.0, 0.3333, 0.4333], ["C", 1.0, 0.5, 0.4197], ["C", 0.1667, 0.8333, 0.4197], ["C", 0.0, 0.0, 0.4197], ["C", 0.1667, 0.3333, 0.4197], ["C", 0.3333, 0.6667, 0.4197], ["C", 0.3333, 0.1667, 0.4197], ["C", 0.5, 0.5, 0.4197], ["C", 0.6667, 0.8333, 0.4197], ["C", 0.5, 1.0, 0.4197], ["C", 0.6667, 0.3333, 0.4197], ["C", 0.8333, 0.6667, 0.4197], ["C", 0.8333, 0.1667, 0.4197], ["Si", 1.0, 0.5, 0.3784], ["Si", 0.1667, 0.8333, 0.3784], ["Si", 0.0, 0.0, 0.3784], ["Si", 0.1667, 0.3333, 0.3784], ["Si", 0.3333, 0.6667, 0.3784], ["Si", 0.3333, 0.1667, 0.3784], ["Si", 0.5, 0.5, 0.3784], ["Si", 0.6667, 0.8333, 0.3784], ["Si", 0.5, 1.0, 0.3784], ["Si", 0.6667, 0.3333, 0.3784], ["Si", 0.8333, 0.6667, 0.3784], ["Si", 0.8333, 0.1667, 0.3784], ["C", 0.1667, 0.6667, 0.3646], ["C", 0.3333, 0.0, 0.3646], ["C", 0.1667, 0.1667, 0.3646], ["C", 0.3333, 0.5, 0.3646], ["C", 0.5, 0.8333, 0.3646], ["C", 0.5, 0.3333, 0.3646], ["C", 0.6667, 0.6667, 0.3646], ["C", 0.8333, 0.0, 0.3646], ["C", 0.6667, 0.1667, 0.3646], ["C", 0.8333, 0.5, 0.3646], ["C", 0.0, 0.8333, 0.3646], ["C", 0.0, 0.3333, 0.3646], ["H", 0.1667, 0.6667, 0.3412], ["H", 0.3333, 0.0, 0.3412], ["H", 0.1667, 0.1667, 0.3412], ["H", 0.3333, 0.5, 0.3412], ["H", 0.5, 0.8333, 0.3412], ["H", 0.5, 0.3333, 0.3412], ["H", 0.6667, 0.6667, 0.3412], ["H", 0.8333, 0.0, 0.3412], ["H", 0.6667, 0.1667, 0.3412], ["H", 0.8333, 0.5, 0.3412], ["H", 0.0, 0.8333, 0.3412], ["H", 0.0, 0.3333, 0.3412], ["Si", 0.9985, 0.4964, 0.0015], ["Si", 0.1616, 0.8279, 0.998], ["Si", 0.9966, 0.0013, 0.9984], ["Si", 0.1683, 0.3359, 0.0012], ["Si", 0.3329, 0.6682, 0.9995], ["Si", 0.3347, 0.165, 0.9983], ["Si", 0.4963, 0.5013, 0.0014], ["Si", 0.6656, 0.8349, 0.9993], ["Si", 0.4989, 0.9983, 0.0007], ["Si", 0.6614, 0.3345, 0.9984], ["Si", 0.8335, 0.6693, 0.9999], ["Si", 0.8331, 0.1685, 0.9995], ["C", 0.1655, 0.6656, 0.0135], ["C", 0.3295, 0.9961, 0.0128], ["C", 0.1669, 0.1657, 0.0123], ["C", 0.3324, 0.5029, 0.0144], ["C", 0.4999, 0.8328, 0.0138], ["C", 0.4975, 0.3335, 0.0136], ["C", 0.6669, 0.6688, 0.0135], ["C", 0.8311, 0.0007, 0.0133], ["C", 0.6656, 0.1695, 0.0127], ["C", 0.8304, 0.4998, 0.0129], ["C", 0.9993, 0.8351, 0.0127], ["C", 0.9991, 0.3316, 0.0147], ["Si", 0.1669, 0.6669, 0.0548], ["Si", 0.3321, 0.999, 0.0543], ["Si", 0.1667, 0.166, 0.0543], ["Si", 0.3331, 0.5007, 0.0553], ["Si", 0.5001, 0.8331, 0.0549], ["Si", 0.4995, 0.3329, 0.0548], ["Si", 0.6671, 0.6675, 0.0549], ["Si", 0.8329, 0.0001, 0.0546], ["Si", 0.6667, 0.1677, 0.0545], ["Si", 0.8323, 0.4997, 0.0547], ["Si", 0.0001, 0.8339, 0.0544], ["Si", 0.9997, 0.3328, 0.0553], ["C", 0.1667, 0.5, 0.0686], ["C", 0.3333, 0.8333, 0.0686], ["C", 0.1667, 1.0, 0.0686], ["C", 0.3333, 0.3333, 0.0686], ["C", 0.5, 0.6667, 0.0686], ["C", 0.5, 0.1667, 0.0686], ["C", 0.6667, 0.5, 0.0686], ["C", 0.8333, 0.8333, 0.0686], ["C", 0.6667, 1.0, 0.0686], ["C", 0.8333, 0.3333, 0.0686], ["C", 0.0, 0.6667, 0.0686], ["C", 0.0, 0.1667, 0.0686], ["Si", 0.1667, 0.5, 0.1099], ["Si", 0.3333, 0.8333, 0.1099], ["Si", 0.1667, 1.0, 0.1099], ["Si", 0.3333, 0.3333, 0.1099], ["Si", 0.5, 0.6667, 0.1099], ["Si", 0.5, 0.1667, 0.1099], ["Si", 0.6667, 0.5, 0.1099], ["Si", 0.8333, 0.8333, 0.1099], ["Si", 0.6667, 1.0, 0.1099], ["Si", 0.8333, 0.3333, 0.1099], ["Si", 0.0, 0.6667, 0.1099], ["Si", 0.0, 0.1667, 0.1099], ["C", 0.1667, 0.6667, 0.1237], ["C", 0.3333, 0.0, 0.1237], ["C", 0.1667, 0.1667, 0.1237], ["C", 0.3333, 0.5, 0.1237], ["C", 0.5, 0.8333, 0.1237], ["C", 0.5, 0.3333, 0.1237], ["C", 0.6667, 0.6667, 0.1237], ["C", 0.8333, 0.0, 0.1237], ["C", 0.6667, 0.1667, 0.1237], ["C", 0.8333, 0.5, 0.1237], ["C", 0.0, 0.8333, 0.1237], ["C", 0.0, 0.3333, 0.1237], ["Si", 0.1667, 0.6667, 0.1649], ["Si", 0.3333, 0.0, 0.1649], ["Si", 0.1667, 0.1667, 0.1649], ["Si", 0.3333, 0.5, 0.1649], ["Si", 0.5, 0.8333, 0.1649], ["Si", 0.5, 0.3333, 0.1649], ["Si", 0.6667, 0.6667, 0.1649], ["Si", 0.8333, 0.0, 0.1649], ["Si", 0.6667, 0.1667, 0.1649], ["Si", 0.8333, 0.5, 0.1649], ["Si", 0.0, 0.8333, 0.1649], ["Si", 0.0, 0.3333, 0.1649], ["C", 1.0, 0.5, 0.1785], ["C", 0.1667, 0.8333, 0.1785], ["C", 0.0, 0.0, 0.1785], ["C", 0.1667, 0.3333, 0.1785], ["C", 0.3333, 0.6667, 0.1785], ["C", 0.3333, 0.1667, 0.1785], ["C", 0.5, 0.5, 0.1785], ["C", 0.6667, 0.8333, 0.1785], ["C", 0.5, 1.0, 0.1785], ["C", 0.6667, 0.3333, 0.1785], ["C", 0.8333, 0.6667, 0.1785], ["C", 0.8333, 0.1667, 0.1785], ["Si", 1.0, 0.5, 0.2199], ["Si", 0.1667, 0.8333, 0.2199], ["Si", 0.0, 0.0, 0.2199], ["Si", 0.1667, 0.3333, 0.2199], ["Si", 0.3333, 0.6667, 0.2199], ["Si", 0.3333, 0.1667, 0.2199], ["Si", 0.5, 0.5, 0.2199], ["Si", 0.6667, 0.8333, 0.2199], ["Si", 0.5, 1.0, 0.2199], ["Si", 0.6667, 0.3333, 0.2199], ["Si", 0.8333, 0.6667, 0.2199], ["Si", 0.8333, 0.1667, 0.2199], ["C", 0.1667, 0.6667, 0.2336], ["C", 0.3333, 0.0, 0.2336], ["C", 0.1667, 0.1667, 0.2336], ["C", 0.3333, 0.5, 0.2336], ["C", 0.5, 0.8333, 0.2336], ["C", 0.5, 0.3333, 0.2336], ["C", 0.6667, 0.6667, 0.2336], ["C", 0.8333, 0.0, 0.2336], ["C", 0.6667, 0.1667, 0.2336], ["C", 0.8333, 0.5, 0.2336], ["C", 0.0, 0.8333, 0.2336], ["C", 0.0, 0.3333, 0.2336], ["H", 0.1667, 0.6667, 0.257], ["H", 0.3333, 0.0, 0.257], ["H", 0.1667, 0.1667, 0.257], ["H", 0.3333, 0.5, 0.257], ["H", 0.5, 0.8333, 0.257], ["H", 0.5, 0.3333, 0.257], ["H", 0.6667, 0.6667, 0.257], ["H", 0.8333, 0.0, 0.257], ["H", 0.6667, 0.1667, 0.257], ["H", 0.8333, 0.5, 0.257], ["H", 0.0, 0.8333, 0.257], ["H", 0.0, 0.3333, 0.257], ["O", 0.8512, 0.8076, 0.8047], ["O", 0.004, 0.5332, 0.636], ["O", 0.5181, 0.4798, 0.6916], ["O", 0.9204, 0.2924, 0.7409], ["O", 0.7513, 0.8371, 0.6958], ["Hf", 0.4766, 0.8062, 0.8284], ["O", 0.1685, 0.3705, 0.7844], ["O", 0.8886, 0.0229, 0.7629], ["O", 0.6904, 0.0646, 0.6912], ["O", 0.4623, 0.9777, 0.8473], ["Hf", 0.6461, 0.1858, 0.6626], ["O", 0.8023, 0.0872, 0.848], ["Hf", 0.2165, 0.2898, 0.8228], ["O", 0.0765, 0.7234, 0.7846], ["O", 0.5046, 0.9957, 0.9651], ["O", 0.2597, 0.6683, 0.8268], ["O", 0.9959, 0.4846, 0.9658], ["O", 0.4793, 0.9352, 0.9116], ["Hf", 0.6459, 0.5212, 0.9395], ["O", 0.9825, 0.8775, 0.905], ["O", 0.001, 0.0787, 0.7115], ["O", 0.4054, 0.3247, 0.8073], ["O", 0.5346, 0.3755, 0.7532], ["O", 0.7754, 0.0147, 0.9096], ["O", 0.0848, 0.3801, 0.8363], ["Hf", 0.0231, 0.6606, 0.742], ["O", 0.6535, 0.5185, 0.8547], ["Hf", 0.511, 0.9909, 0.718], ["O", 0.4977, 0.5103, 0.9658], ["O", 0.2712, 0.1757, 0.6838], ["Hf", 0.8284, 0.9924, 0.8059], ["O", 0.3396, 0.5822, 0.6722], ["Hf", 0.7758, 0.291, 0.7672], ["O", 0.832, 0.6244, 0.6922], ["O", 0.0999, 0.6367, 0.7002], ["O", 0.6628, 0.8343, 0.9627], ["O", 0.1535, 0.7329, 0.9001], ["O", 0.1386, 0.7981, 0.9626], ["Hf", 0.8639, 0.293, 0.8342], ["O", 0.3391, 0.1912, 0.6305], ["O", 0.5145, 0.4015, 0.905], ["O", 0.4862, 0.4949, 0.6342], ["Hf", 0.8224, 0.8524, 0.7361], ["O", 0.5046, 0.6248, 0.8266], ["Dy", 0.6151, 0.5475, 0.7956], ["Hf", 0.2643, 0.5981, 0.71], ["O", 0.6823, 0.8454, 0.6358], ["O", 0.3785, 0.6211, 0.9008], ["O", 0.484, 0.0271, 0.6328], ["O", 0.0028, 0.0099, 0.635], ["Hf", 0.5284, 0.6013, 0.8712], ["O", 0.061, 0.0849, 0.8147], ["O", 0.8071, 0.1653, 0.6362], ["Hf", 0.8384, 0.8959, 0.9302], ["Hf", 0.0729, 0.243, 0.7447], ["Hf", 0.07, 0.8856, 0.807], ["O", 0.1731, 0.3483, 0.9657], ["O", 0.3197, 0.0853, 0.9074], ["Hf", 0.1564, 0.908, 0.886], ["O", 0.8454, 0.6778, 0.6345], ["O", 0.616, 0.8878, 0.7973], ["O", 0.5925, 0.2508, 0.798], ["Dy", 0.863, 0.0325, 0.6686], ["O", 0.6504, 0.2193, 0.9058], ["O", 0.1649, 0.5877, 0.7526], ["O", 0.6691, 0.3378, 0.6332], ["O", 0.651, 0.6976, 0.9151], ["O", 0.0062, 0.8427, 0.7382], ["O", 0.044, 0.4644, 0.9147], ["O", 0.5801, 0.82, 0.866], ["O", 0.3549, 0.1615, 0.9631], ["Hf", 0.3232, 0.3859, 0.6686], ["O", 0.3217, 0.4166, 0.8634], ["Hf", 0.0184, 0.6305, 0.9351], ["O", 0.0969, 0.8432, 0.846], ["O", 0.6602, 0.2376, 0.8523], ["Hf", 0.6425, 0.0419, 0.8805], ["Hf", 0.7275, 0.4149, 0.8798], ["O", 0.8223, 0.5459, 0.9144], ["Hf", 0.4133, 0.1711, 0.766], ["O", 0.2077, 0.3829, 0.7127], ["Dy", 0.166, 0.5452, 0.8747], ["Hf", 0.1674, 0.0331, 0.7164], ["Hf", 0.487, 0.1237, 0.9361], ["Hf", 0.3, 0.2642, 0.8944], ["O", 0.6442, 0.3385, 0.9617], ["O", 0.6877, 0.6596, 0.7516], ["O", 0.589, 0.1301, 0.751], ["Hf", 0.4844, 0.7701, 0.932], ["O", 0.3274, 0.0038, 0.735], ["O", 0.1677, 0.8321, 0.6324], ["O", 0.9124, 0.4432, 0.8005], ["O", 0.4422, 0.0507, 0.6829], ["O", 0.3432, 0.6799, 0.9636], ["O", 0.3029, 0.0305, 0.8008], ["Dy", 0.6638, 0.6629, 0.6633], ["Hf", 0.9994, 0.6784, 0.6645], ["O", 0.1763, 0.3347, 0.6357], ["O", 0.1161, 0.8867, 0.6821], ["Hf", 0.2874, 0.024, 0.6559], ["O", 0.8459, 0.1793, 0.9639], ["O", 0.2216, 0.1652, 0.7524], ["Hf", 0.6603, 0.467, 0.718], ["O", 0.2851, 0.158, 0.8563], ["O", 0.8306, 0.4935, 0.7478], ["O", 0.1151, 0.2346, 0.9088], ["O", 0.8289, 0.1818, 0.796], ["O", 0.9775, 0.9975, 0.9629], ["Hf", 0.4534, 0.1548, 0.8311], ["O", 0.9167, 0.4627, 0.8631], ["Hf", 0.1259, 0.5386, 0.7956], ["O", 0.4325, 0.7837, 0.7225], ["O", 0.6681, 0.314, 0.696], ["O", 0.831, 0.6667, 0.9631], ["Hf", 0.0178, 0.2981, 0.9385]]}, "structure_after_r2scan": {"lattice_angstrom": [[9.228, 5.328, 0.0], [-9.228, 5.328, 0.0], [0.0, 0.0, 45.81]], "sites_fractional": [["Si", 0.9987, 0.5012, 0.6004], ["Si", 0.166, 0.8337, 0.5963], ["Si", 0.0021, 0.0021, 0.5999], ["Si", 0.1643, 0.3308, 0.6005], ["Si", 0.3337, 0.6671, 0.5915], ["Si", 0.3342, 0.1741, 0.5959], ["Si", 0.4999, 0.4986, 0.5983], ["Si", 0.6725, 0.8364, 0.6006], ["Si", 0.4976, 0.0063, 0.5977], ["Si", 0.6672, 0.3349, 0.5985], ["Si", 0.8365, 0.6681, 0.5988], ["Si", 0.8295, 0.166, 0.6001], ["C", 0.1661, 0.6657, 0.5842], ["C", 0.3311, 0.0021, 0.5836], ["C", 0.1652, 0.1687, 0.5841], ["C", 0.332, 0.499, 0.585], ["C", 0.5022, 0.8366, 0.5863], ["C", 0.5027, 0.3367, 0.5835], ["C", 0.6675, 0.6678, 0.5857], ["C", 0.8343, 0.0022, 0.5856], ["C", 0.6666, 0.1676, 0.5843], ["C", 0.8348, 0.5016, 0.5849], ["C", 0.0, 0.8345, 0.5844], ["C", 0.9987, 0.334, 0.5869], ["Si", 0.1656, 0.6657, 0.5425], ["Si", 0.3328, 0.0009, 0.5428], ["Si", 0.1653, 0.1666, 0.5434], ["Si", 0.3326, 0.4988, 0.5429], ["Si", 0.5013, 0.8344, 0.5431], ["Si", 0.5013, 0.3343, 0.543], ["Si", 0.6675, 0.6669, 0.544], ["Si", 0.8338, 0.0005, 0.5442], ["Si", 0.667, 0.1672, 0.5435], ["Si", 0.8334, 0.4998, 0.5438], ["Si", 0.9997, 0.834, 0.5434], ["Si", 0.999, 0.3327, 0.5445], ["C", 0.1667, 0.5, 0.5296], ["C", 0.3333, 0.8333, 0.5296], ["C", 0.1667, 1.0, 0.5296], ["C", 0.3333, 0.3333, 0.5296], ["C", 0.5, 0.6667, 0.5296], ["C", 0.5, 0.1667, 0.5296], ["C", 0.6667, 0.5, 0.5296], ["C", 0.8333, 0.8333, 0.5296], ["C", 0.6667, 1.0, 0.5296], ["C", 0.8333, 0.3333, 0.5296], ["C", 0.0, 0.6667, 0.5296], ["C", 0.0, 0.1667, 0.5296], ["Si", 0.1667, 0.5, 0.4883], ["Si", 0.3333, 0.8333, 0.4883], ["Si", 0.1667, 1.0, 0.4883], ["Si", 0.3333, 0.3333, 0.4883], ["Si", 0.5, 0.6667, 0.4883], ["Si", 0.5, 0.1667, 0.4883], ["Si", 0.6667, 0.5, 0.4883], ["Si", 0.8333, 0.8333, 0.4883], ["Si", 0.6667, 1.0, 0.4883], ["Si", 0.8333, 0.3333, 0.4883], ["Si", 0.0, 0.6667, 0.4883], ["Si", 0.0, 0.1667, 0.4883], ["C", 0.1667, 0.6667, 0.4745], ["C", 0.3333, 0.0, 0.4745], ["C", 0.1667, 0.1667, 0.4745], ["C", 0.3333, 0.5, 0.4745], ["C", 0.5, 0.8333, 0.4745], ["C", 0.5, 0.3333, 0.4745], ["C", 0.6667, 0.6667, 0.4745], ["C", 0.8333, 0.0, 0.4745], ["C", 0.6667, 0.1667, 0.4745], ["C", 0.8333, 0.5, 0.4745], ["C", 0.0, 0.8333, 0.4745], ["C", 0.0, 0.3333, 0.4745], ["Si", 0.1667, 0.6667, 0.4333], ["Si", 0.3333, 0.0, 0.4333], ["Si", 0.1667, 0.1667, 0.4333], ["Si", 0.3333, 0.5, 0.4333], ["Si", 0.5, 0.8333, 0.4333], ["Si", 0.5, 0.3333, 0.4333], ["Si", 0.6667, 0.6667, 0.4333], ["Si", 0.8333, 0.0, 0.4333], ["Si", 0.6667, 0.1667, 0.4333], ["Si", 0.8333, 0.5, 0.4333], ["Si", 0.0, 0.8333, 0.4333], ["Si", 0.0, 0.3333, 0.4333], ["C", 1.0, 0.5, 0.4197], ["C", 0.1667, 0.8333, 0.4197], ["C", 0.0, 0.0, 0.4197], ["C", 0.1667, 0.3333, 0.4197], ["C", 0.3333, 0.6667, 0.4197], ["C", 0.3333, 0.1667, 0.4197], ["C", 0.5, 0.5, 0.4197], ["C", 0.6667, 0.8333, 0.4197], ["C", 0.5, 1.0, 0.4197], ["C", 0.6667, 0.3333, 0.4197], ["C", 0.8333, 0.6667, 0.4197], ["C", 0.8333, 0.1667, 0.4197], ["Si", 1.0, 0.5, 0.3784], ["Si", 0.1667, 0.8333, 0.3784], ["Si", 0.0, 0.0, 0.3784], ["Si", 0.1667, 0.3333, 0.3784], ["Si", 0.3333, 0.6667, 0.3784], ["Si", 0.3333, 0.1667, 0.3784], ["Si", 0.5, 0.5, 0.3784], ["Si", 0.6667, 0.8333, 0.3784], ["Si", 0.5, 1.0, 0.3784], ["Si", 0.6667, 0.3333, 0.3784], ["Si", 0.8333, 0.6667, 0.3784], ["Si", 0.8333, 0.1667, 0.3784], ["C", 0.1667, 0.6667, 0.3646], ["C", 0.3333, 0.0, 0.3646], ["C", 0.1667, 0.1667, 0.3646], ["C", 0.3333, 0.5, 0.3646], ["C", 0.5, 0.8333, 0.3646], ["C", 0.5, 0.3333, 0.3646], ["C", 0.6667, 0.6667, 0.3646], ["C", 0.8333, 0.0, 0.3646], ["C", 0.6667, 0.1667, 0.3646], ["C", 0.8333, 0.5, 0.3646], ["C", 0.0, 0.8333, 0.3646], ["C", 0.0, 0.3333, 0.3646], ["H", 0.1667, 0.6667, 0.3412], ["H", 0.3333, 0.0, 0.3412], ["H", 0.1667, 0.1667, 0.3412], ["H", 0.3333, 0.5, 0.3412], ["H", 0.5, 0.8333, 0.3412], ["H", 0.5, 0.3333, 0.3412], ["H", 0.6667, 0.6667, 0.3412], ["H", 0.8333, 0.0, 0.3412], ["H", 0.6667, 0.1667, 0.3412], ["H", 0.8333, 0.5, 0.3412], ["H", 0.0, 0.8333, 0.3412], ["H", 0.0, 0.3333, 0.3412], ["Si", 0.999, 0.4955, 0.0022], ["Si", 0.1629, 0.8244, 0.9979], ["Si", 1.0, 0.0003, 0.9993], ["Si", 0.166, 0.3311, 0.0004], ["Si", 0.3316, 0.664, 0.9996], ["Si", 0.3357, 0.1645, 0.9987], ["Si", 0.4984, 0.5004, 0.0006], ["Si", 0.6684, 0.8325, 0.9992], ["Si", 0.4994, 0.9966, 0.0005], ["Si", 0.6648, 0.3315, 0.0007], ["Si", 0.834, 0.6679, 0.0006], ["Si", 0.8351, 0.1672, 0.9994], ["C", 0.1667, 0.664, 0.014], ["C", 0.3302, 0.9946, 0.0126], ["C", 0.1682, 0.1644, 0.0128], ["C", 0.3324, 0.4986, 0.0136], ["C", 0.5007, 0.8307, 0.013], ["C", 0.4991, 0.3333, 0.0136], ["C", 0.6668, 0.6663, 0.0138], ["C", 0.833, 0.999, 0.0131], ["C", 0.6669, 0.1659, 0.0133], ["C", 0.8316, 0.4992, 0.0138], ["C", 0.001, 0.8335, 0.0127], ["C", 1.0, 0.3303, 0.0148], ["Si", 0.1673, 0.6667, 0.0549], ["Si", 0.3319, 0.9985, 0.0542], ["Si", 0.1669, 0.1658, 0.0544], ["Si", 0.3329, 0.4997, 0.0549], ["Si", 0.5002, 0.8327, 0.0546], ["Si", 0.4995, 0.3333, 0.0548], ["Si", 0.6667, 0.6668, 0.0549], ["Si", 0.8331, 0.9997, 0.0545], ["Si", 0.667, 0.1667, 0.0548], ["Si", 0.8325, 0.4998, 0.0551], ["Si", 0.0006, 0.8337, 0.0545], ["Si", 1.0, 0.3324, 0.0553], ["C", 0.1667, 0.5, 0.0686], ["C", 0.3333, 0.8333, 0.0686], ["C", 0.1667, 1.0, 0.0686], ["C", 0.3333, 0.3333, 0.0686], ["C", 0.5, 0.6667, 0.0686], ["C", 0.5, 0.1667, 0.0686], ["C", 0.6667, 0.5, 0.0686], ["C", 0.8333, 0.8333, 0.0686], ["C", 0.6667, 1.0, 0.0686], ["C", 0.8333, 0.3333, 0.0686], ["C", 0.0, 0.6667, 0.0686], ["C", 0.0, 0.1667, 0.0686], ["Si", 0.1667, 0.5, 0.1099], ["Si", 0.3333, 0.8333, 0.1099], ["Si", 0.1667, 1.0, 0.1099], ["Si", 0.3333, 0.3333, 0.1099], ["Si", 0.5, 0.6667, 0.1099], ["Si", 0.5, 0.1667, 0.1099], ["Si", 0.6667, 0.5, 0.1099], ["Si", 0.8333, 0.8333, 0.1099], ["Si", 0.6667, 1.0, 0.1099], ["Si", 0.8333, 0.3333, 0.1099], ["Si", 0.0, 0.6667, 0.1099], ["Si", 0.0, 0.1667, 0.1099], ["C", 0.1667, 0.6667, 0.1237], ["C", 0.3333, 0.0, 0.1237], ["C", 0.1667, 0.1667, 0.1237], ["C", 0.3333, 0.5, 0.1237], ["C", 0.5, 0.8333, 0.1237], ["C", 0.5, 0.3333, 0.1237], ["C", 0.6667, 0.6667, 0.1237], ["C", 0.8333, 0.0, 0.1237], ["C", 0.6667, 0.1667, 0.1237], ["C", 0.8333, 0.5, 0.1237], ["C", 0.0, 0.8333, 0.1237], ["C", 0.0, 0.3333, 0.1237], ["Si", 0.1667, 0.6667, 0.1649], ["Si", 0.3333, 0.0, 0.1649], ["Si", 0.1667, 0.1667, 0.1649], ["Si", 0.3333, 0.5, 0.1649], ["Si", 0.5, 0.8333, 0.1649], ["Si", 0.5, 0.3333, 0.1649], ["Si", 0.6667, 0.6667, 0.1649], ["Si", 0.8333, 0.0, 0.1649], ["Si", 0.6667, 0.1667, 0.1649], ["Si", 0.8333, 0.5, 0.1649], ["Si", 0.0, 0.8333, 0.1649], ["Si", 0.0, 0.3333, 0.1649], ["C", 1.0, 0.5, 0.1785], ["C", 0.1667, 0.8333, 0.1785], ["C", 0.0, 0.0, 0.1785], ["C", 0.1667, 0.3333, 0.1785], ["C", 0.3333, 0.6667, 0.1785], ["C", 0.3333, 0.1667, 0.1785], ["C", 0.5, 0.5, 0.1785], ["C", 0.6667, 0.8333, 0.1785], ["C", 0.5, 1.0, 0.1785], ["C", 0.6667, 0.3333, 0.1785], ["C", 0.8333, 0.6667, 0.1785], ["C", 0.8333, 0.1667, 0.1785], ["Si", 1.0, 0.5, 0.2199], ["Si", 0.1667, 0.8333, 0.2199], ["Si", 0.0, 0.0, 0.2199], ["Si", 0.1667, 0.3333, 0.2199], ["Si", 0.3333, 0.6667, 0.2199], ["Si", 0.3333, 0.1667, 0.2199], ["Si", 0.5, 0.5, 0.2199], ["Si", 0.6667, 0.8333, 0.2199], ["Si", 0.5, 1.0, 0.2199], ["Si", 0.6667, 0.3333, 0.2199], ["Si", 0.8333, 0.6667, 0.2199], ["Si", 0.8333, 0.1667, 0.2199], ["C", 0.1667, 0.6667, 0.2336], ["C", 0.3333, 0.0, 0.2336], ["C", 0.1667, 0.1667, 0.2336], ["C", 0.3333, 0.5, 0.2336], ["C", 0.5, 0.8333, 0.2336], ["C", 0.5, 0.3333, 0.2336], ["C", 0.6667, 0.6667, 0.2336], ["C", 0.8333, 0.0, 0.2336], ["C", 0.6667, 0.1667, 0.2336], ["C", 0.8333, 0.5, 0.2336], ["C", 0.0, 0.8333, 0.2336], ["C", 0.0, 0.3333, 0.2336], ["H", 0.1667, 0.6667, 0.257], ["H", 0.3333, 0.0, 0.257], ["H", 0.1667, 0.1667, 0.257], ["H", 0.3333, 0.5, 0.257], ["H", 0.5, 0.8333, 0.257], ["H", 0.5, 0.3333, 0.257], ["H", 0.6667, 0.6667, 0.257], ["H", 0.8333, 0.0, 0.257], ["H", 0.6667, 0.1667, 0.257], ["H", 0.8333, 0.5, 0.257], ["H", 0.0, 0.8333, 0.257], ["H", 0.0, 0.3333, 0.257], ["O", 0.8737, 0.7928, 0.8045], ["O", 0.008, 0.5264, 0.6356], ["O", 0.524, 0.458, 0.6902], ["O", 0.9229, 0.2692, 0.7408], ["O", 0.7526, 0.825, 0.6962], ["Hf", 0.4967, 0.775, 0.8274], ["O", 0.1727, 0.3515, 0.7832], ["O", 0.9039, 0.0061, 0.7634], ["O", 0.6925, 0.0505, 0.6906], ["O", 0.4913, 0.9481, 0.8474], ["Hf", 0.6538, 0.1778, 0.6624], ["O", 0.8247, 0.0621, 0.8488], ["Hf", 0.227, 0.2727, 0.8198], ["O", 0.0884, 0.6997, 0.7848], ["O", 0.5044, 0.0005, 0.9649], ["O", 0.2793, 0.6425, 0.8261], ["O", 0.9909, 0.4874, 0.9672], ["O", 0.5223, 0.8677, 0.9121], ["Hf", 0.6629, 0.5057, 0.9402], ["O", 0.0048, 0.8318, 0.9099], ["O", 0.0044, 0.0568, 0.7115], ["O", 0.404, 0.2964, 0.8021], ["O", 0.5364, 0.3537, 0.7508], ["O", 0.835, 0.0159, 0.9113], ["O", 0.1006, 0.3585, 0.8366], ["Hf", 0.0272, 0.6384, 0.7421], ["O", 0.6704, 0.4859, 0.8604], ["Hf", 0.5146, 0.9774, 0.7176], ["O", 0.5079, 0.5156, 0.9641], ["O", 0.2728, 0.1606, 0.6842], ["Hf", 0.8451, 0.9703, 0.8063], ["O", 0.3542, 0.5702, 0.6726], ["Hf", 0.7827, 0.269, 0.7682], ["O", 0.8368, 0.6176, 0.6921], ["O", 0.0988, 0.6168, 0.6996], ["O", 0.6726, 0.8231, 0.9626], ["O", 0.1829, 0.7053, 0.8987], ["O", 0.1419, 0.7902, 0.9626], ["Hf", 0.8784, 0.2661, 0.8352], ["O", 0.3392, 0.1873, 0.6313], ["O", 0.5295, 0.3451, 0.9109], ["O", 0.4892, 0.4891, 0.6336], ["Hf", 0.8322, 0.8368, 0.7357], ["O", 0.5198, 0.5884, 0.8244], ["Dy", 0.6193, 0.4995, 0.7911], ["Hf", 0.2653, 0.5811, 0.709], ["O", 0.6828, 0.8381, 0.6361], ["O", 0.3921, 0.5619, 0.8997], ["O", 0.4844, 0.0199, 0.6329], ["O", 0.0054, 0.003, 0.6351], ["Hf", 0.5444, 0.5698, 0.8681], ["O", 0.0811, 0.0651, 0.8154], ["O", 0.8116, 0.1584, 0.6362], ["Hf", 0.8579, 0.8647, 0.9326], ["Hf", 0.0792, 0.2254, 0.7437], ["Hf", 0.0873, 0.8646, 0.8079], ["O", 0.1616, 0.3254, 0.965], ["O", 0.3304, 0.0502, 0.9103], ["Hf", 0.1759, 0.879, 0.8866], ["O", 0.8463, 0.672, 0.6348], ["O", 0.6341, 0.8596, 0.7965], ["O", 0.6046, 0.2473, 0.7977], ["Dy", 0.8642, 0.0198, 0.6688], ["O", 0.6617, 0.1751, 0.9063], ["O", 0.1688, 0.5646, 0.7517], ["O", 0.6685, 0.3297, 0.6336], ["O", 0.6687, 0.6718, 0.9151], ["O", 0.0142, 0.8223, 0.7381], ["O", 0.0581, 0.4278, 0.9176], ["O", 0.609, 0.7876, 0.8637], ["O", 0.3594, 0.1678, 0.9635], ["Hf", 0.3274, 0.3691, 0.6675], ["O", 0.3444, 0.3717, 0.86], ["Hf", 0.0427, 0.6182, 0.9348], ["O", 0.1019, 0.8138, 0.847], ["O", 0.6778, 0.2206, 0.8511], ["Hf", 0.669, 0.9992, 0.8845], ["Hf", 0.7439, 0.3764, 0.8833], ["O", 0.8374, 0.5179, 0.9174], ["Hf", 0.4177, 0.1533, 0.7666], ["O", 0.2095, 0.3653, 0.7115], ["Dy", 0.177, 0.5061, 0.877], ["Hf", 0.174, 0.0151, 0.7166], ["Hf", 0.5014, 0.139, 0.9386], ["Hf", 0.3227, 0.2325, 0.8932], ["O", 0.6535, 0.3321, 0.9639], ["O", 0.6987, 0.6393, 0.7499], ["O", 0.5945, 0.11, 0.7517], ["Hf", 0.4872, 0.6979, 0.9344], ["O", 0.3334, 0.9874, 0.7352], ["O", 0.1686, 0.8264, 0.632], ["O", 0.9237, 0.4183, 0.8019], ["O", 0.451, 0.0497, 0.6834], ["O", 0.3372, 0.6646, 0.9636], ["O", 0.3207, 0.0026, 0.8005], ["Dy", 0.6625, 0.6524, 0.6634], ["Hf", 0.0031, 0.67, 0.6641], ["O", 0.177, 0.3305, 0.6357], ["O", 0.1293, 0.8732, 0.6823], ["Hf", 0.2954, 0.0171, 0.6557], ["O", 0.8481, 0.1747, 0.9641], ["O", 0.2245, 0.1451, 0.7528], ["Hf", 0.6693, 0.4548, 0.7169], ["O", 0.3167, 0.1094, 0.8582], ["O", 0.8337, 0.4744, 0.7498], ["O", 0.1407, 0.2056, 0.9065], ["O", 0.8286, 0.1537, 0.7968], ["O", 0.9888, 0.9994, 0.963], ["Hf", 0.4735, 0.1159, 0.8316], ["O", 0.9337, 0.4251, 0.867], ["Hf", 0.1358, 0.5229, 0.7955], ["O", 0.4308, 0.7695, 0.7216], ["O", 0.6918, 0.3082, 0.696], ["O", 0.8301, 0.6707, 0.9638], ["Hf", 0.0122, 0.239, 0.9355]]}, "definitions": "The barrier for holes is the channel's valence edge less the insulator's, and that for electrons is the insulator's conduction edge less the channel's. By our own rule, the glass's valence edge passes over one filled level for every 20 anions, which in oxides usually puts it 0.2 to 0.7 eV under the highest, and with nitrogen can put it further. Its conduction edge passes over up to as many empty levels that are spread over fewer than ten atoms.", "run_times": ["r²SCAN and HSE06 on the channel's crystal in our DFT code (8 atoms): 8 s on 16 vCPUs (Intel Xeon).", "melt, quench and vibrations of the glass with PET-MAD, 6 runs (103 atoms): 875 to 1,876 s each on 4 vCPUs (AMD EPYC, Intel Xeon).", "r²SCAN relaxation of the glass in our DFT code, 6 runs (103 atoms): 170 to 494 s each on 16 vCPUs (AMD EPYC, Intel Xeon).", "levels of the glass in our DFT code, once with HSE06 and twice with dielectric-dependent PBE0, 6 runs (103 atoms): 437 to 1,045 s each on 16 vCPUs (AMD EPYC, Intel Xeon).", "melt and quench of the insulator on the channel with PET-MAD, 10 runs (283 atoms): 906 to 2,776 s each on 16 vCPUs (AMD EPYC, Intel Xeon).", "r²SCAN relaxation of the stack in our DFT code, 10 runs (379 atoms): 238 to 1,894 s each on 16 vCPUs (AMD EPYC, Intel Xeon)."]}